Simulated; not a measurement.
{"formula": "Ca2Os2Ge2C", "space_group": "C2/m", "property": "band gap", "method": {"name": "HSE06, without phonons or spin–orbit coupling", "program": "dft", "known_error": "In our tests HSE06 closed several narrow gaps, of up to 0.3 eV, and an optical one of 0.75 eV. A zero can also be false where the real crystal has a lower symmetry."}, "values": {"band_gap_eV": 0.0, "band_gap_with_spin_orbit_eV": null}, "structure": {"cell": {"a": 11.068, "b": 4.141, "c": 7.143, "beta": 129.03}, "sites": [["Ca", "4i", 0.4334, 0, 0.7051], ["Os", "4i", 0.1988, 0, 0.0886], ["Ge", "4i", 0.1566, 0, 0.7045], ["C", "2a", 0, 0, 0]], "relaxed_in": "r²SCAN", "starting_structure": "a calculated one, made by putting other elements into a structure from the Materials Project or the Crystallography Open Database and relaxing it with the learned potential PET-OMat"}, "ground_state": {"method": "r²SCAN", "program": "dft", "energy_above_hull_meV_per_atom": 0, "band_gap_eV": 0.0, "band_gap_with_spin_orbit_eV": 0.0, "magnetic_order": "none"}, "notes_on_the_results": {"notes": ["HSE06 with spin–orbit coupling wasn't run, since so plain a metal would have no gap with it either."]}, "run_times": {"this_property": ["HSE06 single point with band energies (7 atoms, 144 k-points, bands at 8 k-points): 33 s on 16 vCPUs (Intel Xeon)."]}}